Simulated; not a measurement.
{"formula": "FeNi2Pt", "space_group": "P4/mmm", "property": "magnetic moments under pressure", "method": {"name": "r²SCAN, from cells of slightly less and more volume with the shape and atoms relaxed, at 0 K", "program": "dft", "known_error": "In our tests of r²SCAN on three strongly magnetic metals, the net moment's fall with pressure was within 12% of the measured one in two of them, but three times too small in YFe₂, and in 29 crystals whose d ln m/d ln V was 1 or more, another meta-GGA found no magnetic order in half, and typically differed by a factor of two in the rest."}, "notes": ["The values leave out spin–orbit coupling.", "The remaining notes are on the crystal's structure and ground state.", "r²SCAN can give a metal moments that are too large, or that the real one lacks, and can choose the wrong order."], "values": {"log_moment_slope_with_log_volume": 0.41, "hydrostatic_bulk_modulus_GPa": 220}, "structure": {"cell": {"a": 3.66, "c": 3.66}, "sites": [["Fe", "1a", 0, 0, 0], ["Ni", "2e", 0, 0.5, 0.5], ["Pt", "1c", 0.5, 0.5, 0]], "relaxed_in": "r²SCAN", "starting_structure": "a calculated one from the Alexandria database"}, "ground_state": {"method": "r²SCAN", "program": "dft", "energy_above_hull_meV_per_atom": 0, "magnetic_order": "ferromagnetic"}, "notes_on_the_results": {"notes": ["With 2% less and more volume (steps of 0.02 in ln V), and the shape and atoms relaxed, in the same magnetic order, the pressure changes by +4.60 and −4.18 GPa, which is a bulk modulus of 220 GPa. Each 1% of volume changes a by 0.32% and c by 0.35%.", "The integral of the spin density's size, which is 1.50 μB per atom, changes by −0.86% when squeezed and by +0.80% when stretched, so d ln m/d ln V is 0.41. The net moment changes by −0.036 and +0.032 μB per formula unit."]}, "run_times": {"this_property": ["r²SCAN relaxation in a fixed cell, 5 runs (4 atoms, 4,312 k-points, spin-polarised, 1 step): 11 to 18 s each on 16 vCPUs (Intel Xeon), summing to 74 s."]}}